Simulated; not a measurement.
{"formula": "Zr4Mn7Ge6", "space_group": "Im-3m", "property": "orbital make-up of the electronic states", "method": {"name": "r²SCAN, with Löwdin's projections of the states", "program": "our DFT code", "known_error": "In our tests on 61 crystals, our DFT code and VASP agreed within 0.05 eV on a centre and 1 point on a share nine times in ten, but another choice of orbitals often changes a share by 10 to 60% of itself, and typically moves a centre by 0.1 eV, or by 0.3 for an early metal's d and 0.7 for a metal's p."}, "notes": ["Our DFT code projects the states on free atoms' orbitals, made orthogonal by Löwdin's method, and our own script averages over energy, so counts and shares are approximate.", "A shell's centre is the mean energy of the middle 80% of its filled states, over all its element's atoms, and its marks are the means around their 10% and 90% points. Its count includes its share of the bonds, so a formally empty shell has one too.", "Energies are from the Fermi level, and states are counted down to −12 eV, or −17 for Zr 4d, Ge 4s and Ge 4p. A shell may have gaps between its marks, so its centre is a mean and needn't be a level. Weight in a distant band can pull a mark far out, and the centre too.", "Densities of states are of both spins, and are converged to about 5%, except beside narrow peaks and in dips. Those at the Fermi level are averaged over about 0.1 eV, so beside a steep edge they take in its tail.", "The rest of the states lies in shells that aren't named, such as most elements' outer s, or in no orbital, as between the atoms. Most metals' empty p shells aren't projected on, so their neighbours' counts and shares take in part of that weight.", "The remaining notes are on the crystal's structure and ground state.", "r²SCAN can give a metal moments that are too large, or that the real one lacks, and can choose the wrong order.", "r²SCAN's large moments on Mn made several metals' volumes over 5% too large in our tests."], "values": {"filled_shells": {"Zr 4d": {"electrons_per_atom": 3.2, "centre_eV": -2.32, "lower_mark_eV": -6.0, "upper_mark_eV": -0.4}, "Mn 3d": {"electrons_per_atom": 5.7, "centre_eV": -2.54, "lower_mark_eV": -4.2, "upper_mark_eV": -0.7}, "Ge 4s": {"electrons_per_atom": 1.4, "centre_eV": -9.25, "lower_mark_eV": -10.7, "upper_mark_eV": -5.3}, "Ge 4p": {"electrons_per_atom": 3.2, "centre_eV": -3.38, "lower_mark_eV": -5.8, "upper_mark_eV": -1.1}}, "states_at_the_fermi_level_per_eV_per_atom": 0.57, "mean_states_per_eV_per_atom_in_ranges_from_the_fermi_level": {"−1.5 to 0 eV": 0.7, "−0.3 to 0 eV": 0.58, "0 to 0.3 eV": 0.56, "0 to 1.5 eV": 0.59}, "shares_at_the_fermi_level_percent": {"Mn 3d": 50, "Zr 4d": 31, "Ge 4p": 12, "Ge 4s": 1, "the rest": 6}, "states_at_the_fermi_level_per_eV_per_atom_of_its_element": {"Zr 4d": 0.76, "Mn 3d": 0.69, "Ge 4s": 0.023, "Ge 4p": 0.19}}, "structure": {"cell": {"a": 8.152}, "sites": [["Zr", "8c", 0.25, 0.25, 0.25], ["Mn", "2a", 0, 0, 0], ["Mn", "12d", 0.25, 0, 0.5], ["Ge", "12e", 0.3124, 0, 0]], "relaxed_in": "r²SCAN", "starting_structure": "a calculated one from the Open Quantum Materials Database"}, "ground_state": {"method": "r²SCAN", "program": "our DFT code", "energy_above_hull_meV_per_atom": 98, "magnetic_order": "ferrimagnetic"}, "notes_on_the_results": {"notes": ["Within 1.5 eV of the Fermi level the density of states, per eV and atom and averaged over about 0.1 eV, is highest (0.97) at −1.45 eV. Within 1.5 eV of the Fermi level it is lowest (0.48) at +0.40 eV."]}, "run_times": {"this_property": ["Our DFT code, r²SCAN single point with density of states (17 atoms, 6×6×6 k-mesh, 12×12×12 k-mesh for the density of states, spin-polarised): 71 s on 16 vCPUs (Intel Xeon)."]}}